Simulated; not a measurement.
{"formula": "Ti2InC", "space_group": "P6_3/mmc", "property": "relaxed structure and ground state", "method": {"name": "RPBE", "program": "dft", "in_general": "The crystal is relaxed with density functional theory in a plane-wave PAW code, using RPBE, a GGA functional, with spin. DFT starts from a learned potential's guess (PET-MAD or PET-OMat) where that lies near the starting structure, and from the starting structure too where the guess goes far. A few collinear magnetic orders are tried wherever a moment survives, and the relaxation keeps the starting symmetry unless such an order lowers it. All this is at 0 K, for perfectly ordered crystals, without zero-point energy, spin–orbit coupling, a Hubbard U or long-range dispersion forces."}, "structure": {"cell": {"a": 3.167, "c": 14.346}, "sites": [["Ti", "4f", "1/3", "2/3", 0.5776], ["In", "2c", "1/3", "2/3", 0.25], ["C", "2a", 0, 0, 0]], "relaxed_in": "RPBE", "starting_structure": "a calculated one from the Materials Project", "before_relaxation": {"space_group": "P6_3/mmc", "cell": {"a": 3.136, "c": 14.131}, "sites": [["Ti", "4f", "1/3", "2/3", 0.5788], ["In", "2c", "1/3", "2/3", 0.25], ["C", "2a", 0, 0, 0]]}}, "values": {"volume_Å3_per_atom": 15.58, "density_g_per_cm3": 5.93, "formation_energy_eV_per_atom": -0.648, "band_gap_eV": 0.0, "magnetic_order": "none"}, "notes_on_the_results": {"notes": ["Relaxed Ti₂InC: space group P6_3/mmc, 8 atoms in the primitive cell, 15.58 Å³ per atom, 5.93 g/cm³", "Neighbours: Ti has 3 C at 2.14 Å, 9 Ti (3 at 2.88 and 6 at 3.17 Å) and 3 In at 3.08 Å. In has 6 Ti at 3.08 Å and 6 In at 3.17 Å [anticuboctahedron]. C has 6 Ti at 2.14 Å [CTi₆ octahedron, angles 85 to 95°].", "Formation energy: −0.648 eV per atom, from hcp Ti (space group P6_3/mmc), tetragonal In (space group I4/mmm) and graphite (space group P6_3/mmc).", "Magnetism: no moments. No lower state came from starting with parallel spins.", "Band gap (RPBE): none, so it is a metal. The density of states at the Fermi level, averaged over about 0.1 eV, is 0.31 per eV per atom."]}, "run_times": {"this_calculation": ["RPBE single point, 5 runs (8 atoms): from 4 s (363 k-points, light settings) to 11 s (1,024 k-points) on 4 vCPUs, summing to 31 s.", "RPBE relaxation (8 atoms, 432 k-points, 6 steps): 8 s on 4 vCPUs (AMD EPYC).", "RPBE single point with band energies (8 atoms, 432 k-points, bands at 164 k-points): 8 s on 4 vCPUs (AMD EPYC).", "Together these used 3.1 vCPU-minutes."]}}